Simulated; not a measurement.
{"formula": "AgSn4Se5", "space_group": "I4/m", "property": "optical response and colour of a metal", "method": {"name": "r²SCAN+rVV10", "program": "dft", "known_error": "In our tests on 21 metals, its reflectance near 633 nm missed the measured one by 4 percentage points in the median, but by 19 to 28 in copper, TiN and AuAl₂, and in an earlier test by 38 in VN."}, "notes": ["The spectrum is that of independent particles, without local fields or spin–orbit coupling. The free electrons' damping isn't calculated, but taken as 0.1 eV. The transitions between bands are smeared by 0.1 eV, and their lifetimes, which would smooth peaks and dips, are left out.", "A reflectance is a flat surface's at normal incidence, and the colour is that of its mirror reflection in daylight. They and ε are means over polarisations. The film is free-standing and has that mean ε, and the sunlight is AM1.5G. The sphere is far smaller than the wavelength, and a value for a range is a mean over photon energy.", "The lowest plasmon is taken as the first energy at which ε₁ rises through zero with an ε₂ under 2, or under 5 if that zero is sharp. The strongest peak of energy loss can lie far higher. Over 8 eV ε₁ often grazes zero, so the plasmon can be many eV wide, and another zero could have counted. Its energy hasn't been tested against measurement."], "structure": {"cell": {"a": 9.29, "c": 5.826}, "sites": [["Ag", "2a", 0, 0, 0], ["Sn", "8h", 0.2017, 0.4051, 0], ["Se", "2b", 0, 0, 0.5], ["Se", "8h", 0.0966, 0.7021, 0]], "relaxed_in": "r²SCAN+rVV10", "starting_structure": "a calculated one from the Alexandria database"}, "values": {"unscreened_plasma_energy_of_free_electrons_eV": 3.31, "least_unscreened_plasma_energy_over_polarisations_eV": 2.74, "polarisation_of_plasmon_and_onset": "along c", "lowest_plasmon_eV": 15.58, "interband_onset_eV": null, "reflectance_percent": {"450 nm": 58, "550 nm": 59, "633 nm": 59, "650 nm": 57}, "permittivity_at_633_nm": {"ε1": 23, "ε2": 36}, "interband_ε2": {"0.5 eV": 23, "0.75 eV": 10, "1 eV": 3.6, "1.25 eV": 3.8, "1.5 eV": 12, "2 eV": 39, "3 eV": 19, "5 eV": 5.7}, "colour_CIELAB": {"L*": 82, "a*": -1, "b*": 1, "C*": 1}, "sunlight_absorbed_by_an_opaque_piece_percent": 48, "daylight_through_a_10_nm_film_percent": 12, "width_of_hyperbolic_range_eV": 0.0, "absorption_of_a_small_sphere_in_water_um2_per_um3": {"400 to 700 nm": 9.8, "700 to 1350 nm": 2.7}, "mean_interband_ε2_from_800_to_2500_nm": 8.5}, "ground_state": {"method": "r²SCAN+rVV10", "program": "dft", "energy_above_hull_meV_per_atom": 35, "magnetic_order": "none"}, "notes_on_the_results": {"notes": ["The free electrons' plasma energy is 3.31 eV (2.7 across c and 4.2 along c). The plasmon is given for light polarised along c, where the crystal conducts best. That polarisation's ε₁ first rises through zero at 1.00 eV, but with an ε₂ of 6.5 that is too damped to count as a plasmon. The lowest zero that is sharp, or has little loss, is the plasmon at 15.58 eV.", "Up to 8 eV, the mean ε₂ of the transitions between bands has a local peak of 40 at 2.0 eV. For light polarised along c, the ε₂ of the transitions between bands is already over 1 at 0.3 eV, the lowest energy that is looked at, so no onset is given. A clear window, in which it stays under 1 just above the plasmon, is looked for only where the plasmon lies under 5 eV.", "Between 0.5 and 5 eV, a small sphere of it in water absorbs with its most prominent peak at 0.84 eV, where its cross-section for each volume is 6.7 μm² per μm³ and ε is 2.3 + 7.6i for the polarisation that absorbs most. By 5 eV that cross-section has risen further, to 94. The sphere's plasmon needs ε₁ near −3.5 and a small ε₂.", "From 0.79 eV to 1.00 eV, ε₁ is negative for one polarisation and positive for another, and that is the widest of several such stretches. But to count as hyperbolic it has to be larger in size than ε₂ in both, and no such range is 0.05 eV wide. Within that stretch it comes nearest at 0.90 eV, where ε is 5.3 + 5.7i across c and −7.0 + 8.6i along c."]}, "run_times": {"this_property": ["r²SCAN+rVV10 single point with independent-particle optics (10 atoms, 256 k-points, 128-point k-mesh for the optics, 148 bands, k·p interpolation between the k-points): 98 s on 4 vCPUs (AMD EPYC)."]}}